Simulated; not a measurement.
{"material": "amorphous Ti₀.₈Be₀.₂O₁.₈ on 4H-SiC", "family": "amorphous insulators on GaN and silicon carbide", "design": {"channel": "4H-SiC", "host": "Ti", "guest": "Be", "share": 0.2, "nitrogen": 0}, "what": "one cell of amorphous Ti₀.₈Be₀.₂O₁.₈", "formula": "Be8Ti32O72", "method": "Quenched from the melt with the learned potential PET-MAD, which also gave the vibrations, and relaxed with its cell in r²SCAN (our DFT code). The gap with vibrations is from one snapshot, so its difference from the gap at rest is noisy. A gap is at Γ. It passes over one filled level for every 20 anions, and up to as many empty ones that are spread over fewer than ten atoms. Our DFT code is version 0.2.0, and VASP is version 6.6.1, in our patched build r10. PET-MAD gives forces in two ways, as the gradient of its energy and by a quicker direct prediction, which needn't agree with it. This cell was quenched with the gradient, and the glasses in the method's own check against measurements with the direct forces. The optical permittivity is from r²SCAN in VASP.", "check_against_measurements": {"summary": "Barriers for holes were compared with 18 photoemission values from three groups, mostly of simple oxides on GaN. A change of insulator within one group's values was 0.63 eV off, against 1.03 eV for predicting no change, but among the metal oxides alone it was hardly better than predicting no change. Barriers for electrons failed the same check (1.6 eV off, no better than no change), and oxynitrides, the interface's own dipole and the other properties are unchecked.", "properties": {"barrier for holes": {"bar": "missed, with an error in a change of 0.63 eV, where 0.5 was allowed and predicting no change gives 1.03", "least_change_taken_as_resolved": "0.65 eV"}}, "failed": {"barrier for electrons": "an error in a change of 1.63 eV, against a bar of 0.50 and 1.60 for predicting no change"}}, "known_limit": "Against 12 measured cases on GaN and SiC, ten of this method's conduction edges were within about 0.8 eV, as often high as low. MgO's was about 3 eV too low, and that of an oxide of Al and Ti 1.5 eV too high. So a change in the barrier for electrons between insulators was no better than predicting none.", "caveats": ["By our own rule, a cell is partly crystallised if its cations' strongest Bragg peak is over half a perfect crystal's. Glassy ones have 0.15 to 0.4 of it, and some lie between.", "The hybrid's gaps of these glasses can miss those of real films by about 2 eV either way. Silica's is 9.9 eV against a measured 8.9 (Afanas'ev and Stesmans, 2000), and MgO's barriers on GaN are 2.3 eV for holes and 0.1 for electrons, against a measured 1.2 and 2.8 (Supardan and colleagues, 2019)."], "quench_ps": 14.1, "partly_crystallised": false, "density_g_cm3": 3.089, "optical_permittivity_zz": 4.22, "gap_ev": {"r2scan": 3.423, "hse06": 4.65, "dielectric_dependent_pbe0": 5.292, "dielectric_dependent_pbe0_with_vibrations": 5.166}, "cations": {"Be": {"anions_around": 3.625, "median_bond_angstrom": 1.617}, "Ti": {"anions_around": 5.188, "median_bond_angstrom": 1.906}}, "largest_force_left_ev_angstrom": 0.055, "structure_from_learned_potential": {"lattice_angstrom": [[11.468, 0.0, 0.0], [0.0, 11.468, 0.0], [0.0, 0.0, 11.468]], "sites_fractional": [["Be", 0.9679, 0.9934, 0.4588], ["O", 0.0497, 0.6978, 0.4436], ["Ti", 0.9073, 0.4775, 0.1744], ["O", 0.1069, 0.9841, 0.4136], ["Ti", 0.5939, 0.9742, 0.9422], ["Ti", 0.0831, 0.4594, 0.7512], ["Be", 0.4896, 0.47, 0.0724], ["O", 0.2558, 0.0729, 0.5685], ["O", 0.5287, 0.1342, 0.9617], ["O", 0.4352, 0.2401, 0.5644], ["O", 0.2905, 0.0226, 0.9926], ["Ti", 0.259, 0.0251, 0.4209], ["Ti", 0.7035, 0.4606, 0.0093], ["O", 0.5814, 0.4782, 0.6255], ["O", 0.1796, 0.4065, 0.3772], ["O", 0.3424, 0.1362, 0.7459], ["O", 0.046, 0.3621, 0.1682], ["Ti", 0.8231, 0.1923, 0.0723], ["O", 0.06, 0.4861, 0.5783], ["Be", 0.1614, 0.3989, 0.5182], ["O", 0.1414, 0.1156, 0.1903], ["O", 0.2853, 0.1877, 0.3514], ["Be", 0.579, 0.2256, 0.0509], ["Ti", 0.3279, 0.4667, 0.319], ["O", 0.8375, 0.1899, 0.2471], ["O", 0.5961, 0.1037, 0.6424], ["O", 0.2677, 0.3712, 0.1842], ["O", 0.1181, 0.2667, 0.5527], ["O", 0.4353, 0.3991, 0.7578], ["O", 0.66, 0.4095, 0.8454], ["Ti", 0.8766, 0.8652, 0.9328], ["Ti", 0.4264, 0.3977, 0.584], ["O", 0.9859, 0.8983, 0.5663], ["O", 0.0736, 0.1068, 0.7378], ["O", 0.1642, 0.7652, 0.6532], ["Ti", 0.8115, 0.3383, 0.8062], ["Ti", 0.4376, 0.208, 0.3975], ["O", 0.8104, 0.3615, 0.1084], ["Ti", 0.1572, 0.4545, 0.0864], ["O", 0.2856, 0.4415, 0.5681], ["O", 0.3936, 0.7146, 0.0386], ["O", 0.5303, 0.913, 0.0749], ["Ti", 0.1885, 0.1873, 0.6765], ["Be", 0.5658, 0.4329, 0.7572], ["O", 0.3539, 0.6087, 0.3814], ["O", 0.435, 0.3841, 0.4019], ["Be", 0.3487, 0.5963, 0.0892], ["Ti", 0.228, 0.6992, 0.7851], ["Ti", 0.5406, 0.7337, 0.0334], ["Ti", 0.5089, 0.8179, 0.7419], ["O", 0.4902, 0.9791, 0.8097], ["Ti", 0.9622, 0.5684, 0.4755], ["O", 0.4406, 0.0519, 0.4511], ["O", 0.5853, 0.5732, 0.0191], ["Ti", 0.1224, 0.8202, 0.5128], ["Ti", 0.9591, 0.0015, 0.6915], ["Ti", 0.1544, 0.277, 0.2719], ["O", 0.6351, 0.9801, 0.2838], ["Ti", 0.75, 0.1404, 0.5997], ["O", 0.9333, 0.1098, 0.539], ["O", 0.2008, 0.3298, 0.7539], ["O", 0.4793, 0.8097, 0.3793], ["O", 0.1809, 0.7458, 0.9318], ["O", 0.2196, 0.6035, 0.1365], ["O", 0.5677, 0.7437, 0.1995], ["O", 0.7494, 0.9645, 0.9506], ["O", 0.974, 0.9097, 0.8227], ["O", 0.3571, 0.9766, 0.2426], ["O", 0.1486, 0.4211, 0.9382], ["O", 0.9299, 0.0748, 0.0885], ["O", 0.8172, 0.729, 0.8804], ["O", 0.8401, 0.477, 0.9083], ["O", 0.5862, 0.8049, 0.8911], ["O", 0.4551, 0.8996, 0.6071], ["Ti", 0.9681, 0.0903, 0.2477], ["O", 0.9652, 0.3626, 0.7639], ["O", 0.8246, 0.5934, 0.5514], ["Ti", 0.4972, 0.6544, 0.3212], ["Ti", 0.6642, 0.6047, 0.5668], ["O", 0.6087, 0.6061, 0.4186], ["O", 0.3823, 0.7372, 0.7714], ["O", 0.3327, 0.261, 0.9418], ["O", 0.8071, 0.0299, 0.704], ["O", 0.2402, 0.5457, 0.7794], ["O", 0.5741, 0.3601, 0.0615], ["O", 0.6113, 0.724, 0.6526], ["O", 0.9658, 0.7705, 0.0334], ["O", 0.2783, 0.8623, 0.4612], ["O", 0.4407, 0.5364, 0.1964], ["O", 0.0183, 0.5921, 0.8237], ["Ti", 0.4481, 0.0681, 0.6279], ["Ti", 0.5119, 0.9022, 0.2424], ["O", 0.6768, 0.1501, 0.1095], ["O", 0.0303, 0.2141, 0.3553], ["O", 0.8136, 0.2262, 0.9131], ["O", 0.0205, 0.5639, 0.0788], ["Ti", 0.3786, 0.1185, 0.9011], ["O", 0.7106, 0.1514, 0.4448], ["Ti", 0.3109, 0.4026, 0.8697], ["Ti", 0.9125, 0.6161, 0.942], ["Ti", 0.237, 0.9964, 0.1376], ["Be", 0.4117, 0.8604, 0.4853], ["O", 0.5456, 0.2092, 0.2839], ["O", 0.9052, 0.9848, 0.3359], ["O", 0.92, 0.5089, 0.3312], ["O", 0.1584, 0.8599, 0.1488], ["Be", 0.0175, 0.2031, 0.4896], ["O", 0.3678, 0.4879, 0.9973], ["O", 0.7664, 0.2818, 0.6625], ["Ti", 0.6871, 0.1324, 0.2923], ["Ti", 0.121, 0.728, 0.0716], ["O", 0.8023, 0.5743, 0.0973]]}, "structure_after_r2scan": {"lattice_angstrom": [[11.504, 0.233, 0.027], [0.233, 11.409, -0.27], [0.027, -0.27, 11.299]], "sites_fractional": [["Be", 0.974, 0.0062, 0.4443], ["O", 0.0432, 0.6831, 0.4417], ["Ti", 0.9043, 0.4767, 0.1767], ["O", 0.0983, 0.0179, 0.3696], ["Ti", 0.5969, 0.9733, 0.9642], ["Ti", 0.0798, 0.4518, 0.7605], ["Be", 0.4859, 0.4702, 0.0823], ["O", 0.263, 0.0751, 0.5503], ["O", 0.53, 0.1305, 0.9894], ["O", 0.4456, 0.2346, 0.5486], ["O", 0.3013, 0.0193, 0.9776], ["Ti", 0.2545, 0.0273, 0.3976], ["Ti", 0.6948, 0.4535, 0.0171], ["O", 0.582, 0.4811, 0.6294], ["O", 0.178, 0.416, 0.3817], ["O", 0.3556, 0.1314, 0.7359], ["O", 0.0483, 0.3699, 0.1618], ["Ti", 0.8275, 0.1886, 0.0749], ["O", 0.06, 0.4836, 0.5866], ["Be", 0.1648, 0.3981, 0.5221], ["O", 0.1505, 0.1315, 0.1691], ["O", 0.2811, 0.1905, 0.3461], ["Be", 0.5658, 0.2171, 0.1064], ["Ti", 0.3267, 0.4723, 0.3299], ["O", 0.8645, 0.1981, 0.2453], ["O", 0.6028, 0.0825, 0.6212], ["O", 0.2674, 0.385, 0.1858], ["O", 0.1232, 0.2671, 0.5536], ["O", 0.4405, 0.392, 0.7549], ["O", 0.6561, 0.4059, 0.8525], ["Ti", 0.8736, 0.8589, 0.9149], ["Ti", 0.4335, 0.3919, 0.5793], ["O", 0.0038, 0.9105, 0.5445], ["O", 0.0845, 0.1031, 0.7341], ["O", 0.1624, 0.7514, 0.6572], ["Ti", 0.8127, 0.3326, 0.8096], ["Ti", 0.4387, 0.2043, 0.3678], ["O", 0.8095, 0.3597, 0.114], ["Ti", 0.1555, 0.4669, 0.0878], ["O", 0.2913, 0.4364, 0.5671], ["O", 0.3868, 0.7231, 0.047], ["O", 0.5326, 0.9149, 0.0969], ["Ti", 0.1974, 0.1835, 0.6721], ["Be", 0.5681, 0.4294, 0.7575], ["O", 0.3543, 0.6127, 0.4032], ["O", 0.4416, 0.3806, 0.3922], ["Be", 0.3436, 0.6054, 0.0947], ["Ti", 0.2374, 0.6963, 0.7889], ["Ti", 0.534, 0.7364, 0.0458], ["Ti", 0.5085, 0.8248, 0.7497], ["O", 0.5057, 0.9835, 0.8234], ["Ti", 0.9594, 0.5588, 0.4822], ["O", 0.4445, 0.0432, 0.4211], ["O", 0.5786, 0.5718, 0.0308], ["Ti", 0.1229, 0.7981, 0.5168], ["Ti", 0.9678, 0.0071, 0.6853], ["Ti", 0.1577, 0.2882, 0.2649], ["O", 0.6461, 0.9658, 0.3001], ["Ti", 0.7488, 0.1429, 0.5906], ["O", 0.936, 0.1209, 0.5291], ["O", 0.2075, 0.3261, 0.7549], ["O", 0.4689, 0.8099, 0.3961], ["O", 0.1723, 0.7474, 0.9312], ["O", 0.2126, 0.619, 0.1379], ["O", 0.5603, 0.7466, 0.2145], ["O", 0.7539, 0.9635, 0.9552], ["O", 0.9724, 0.9016, 0.8018], ["O", 0.3386, 0.9684, 0.2402], ["O", 0.1514, 0.425, 0.9375], ["O", 0.9439, 0.0722, 0.0832], ["O", 0.811, 0.7226, 0.87], ["O", 0.8362, 0.468, 0.9155], ["O", 0.5814, 0.8024, 0.9035], ["O", 0.4339, 0.9026, 0.6147], ["Ti", 0.9922, 0.0947, 0.2394], ["O", 0.964, 0.3531, 0.7615], ["O", 0.8235, 0.5915, 0.5619], ["Ti", 0.4932, 0.656, 0.3314], ["Ti", 0.6634, 0.6038, 0.5711], ["O", 0.6108, 0.6011, 0.4207], ["O", 0.3882, 0.7366, 0.7756], ["O", 0.3416, 0.2619, 0.9395], ["O", 0.8164, 0.0442, 0.6984], ["O", 0.2404, 0.5438, 0.7811], ["O", 0.5755, 0.3586, 0.0797], ["O", 0.6126, 0.7341, 0.6544], ["O", 0.952, 0.7743, 0.029], ["O", 0.257, 0.861, 0.4559], ["O", 0.431, 0.5451, 0.2048], ["O", 0.0088, 0.5812, 0.8365], ["Ti", 0.451, 0.0697, 0.6023], ["Ti", 0.5099, 0.9107, 0.2691], ["O", 0.6927, 0.1372, 0.1343], ["O", 0.0387, 0.232, 0.351], ["O", 0.8152, 0.2214, 0.9149], ["O", 0.0137, 0.5717, 0.0866], ["Ti", 0.3946, 0.1154, 0.8978], ["O", 0.706, 0.1665, 0.4289], ["Ti", 0.3171, 0.4002, 0.8699], ["Ti", 0.8975, 0.6131, 0.9521], ["Ti", 0.2368, 0.9981, 0.12], ["Be", 0.3861, 0.8483, 0.4983], ["O", 0.4981, 0.194, 0.227], ["O", 0.8884, 0.0006, 0.328], ["O", 0.9125, 0.4992, 0.3372], ["O", 0.1377, 0.8794, 0.1385], ["Be", 0.0228, 0.2112, 0.485], ["O", 0.3667, 0.492, 0.0015], ["O", 0.7503, 0.2827, 0.6628], ["Ti", 0.7473, 0.09, 0.2967], ["Ti", 0.1087, 0.7364, 0.0714], ["O", 0.7965, 0.5759, 0.102]]}, "run_times": ["r²SCAN and HSE06 on the channel's crystal in our DFT code (8 atoms): 8 s on 16 vCPUs (Intel Xeon).", "melt and quench of the insulator on the channel with PET-MAD, 10 runs (278 atoms): 843 to 2,107 s each on 16 vCPUs (AMD EPYC, Intel Xeon).", "r²SCAN relaxation of the stack in our DFT code, 10 runs (374 atoms): 206 to 611 s each on 16 vCPUs (AMD EPYC, Intel Xeon).", "melt, quench and vibrations of the glass with PET-MAD, on its energy's gradient, 6 runs (112 atoms): 4,321 to 5,025 s each on 4 vCPUs (AMD EPYC).", "r²SCAN relaxation of the glass in our DFT code, 6 runs (112 atoms): 173 to 954 s each on 16 vCPUs (AMD EPYC, Intel Xeon).", "levels of the glass in our DFT code, once with HSE06 and twice with dielectric-dependent PBE0, 6 runs (112 atoms): 265 to 549 s each on 16 vCPUs (AMD EPYC)."]}